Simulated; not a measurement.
{"formula": "La4Zr3O12", "space_group": "P1", "property": "point defect", "of": {"defect": "Zr on La's site", "site": ["La", "1a", 0.5629, 0.0938, 0.2636]}, "method": {"name": "r²SCAN supercell at one k-point, searched from several starting structures in PBEsol, corrected for its size, and set against HSE06's band edges", "program": "VASP 6.6.1, with our DFT code for the band edges and the permittivity, and pydefect 0.10.1 for the correction"}, "notes": ["Each charge's spin was chosen at a k-point that splits degenerate levels, and in PBEsol unless another came close there, so a higher one may be the true one. Only the nearest neighbours are listed, so longer bonds may be left out. HSE06 often makes so wide a gap too narrow, by a few tenths of an eV or, in the widest, by over 2 eV, so levels may lie further from one edge or both than is given, and one just inside the true gap may be missed. The edges' error also passes into the formation energies of charged states, and of those with a shallow or localised carrier.", "The remaining notes are on the crystal's structure and ground state.", "The gap in r²SCAN is typically 20 to 30% too narrow, by our tests."], "caution": "Some of these results are doubtful; see the notes after them.", "structure": {"cell": {"a": 6.622, "b": 6.635, "c": 6.638, "alpha": 98.03, "beta": 98.81, "gamma": 100.44}, "sites": [["La", "1a", 0, 0, 0], ["La", "1a", 0.0981, 0.2662, 0.5671], ["La", "1a", 0.4024, 0.788, 0.7201], ["La", "1a", 0.5629, 0.0938, 0.2636], ["Zr", "1a", 0.3245, 0.5352, 0.1561], ["Zr", "1a", 0.7177, 0.4068, 0.8758], ["Zr", "1a", 0.8445, 0.7008, 0.4631], ["O", "1a", 0.023, 0.3791, 0.9584], ["O", "1a", 0.1016, 0.9446, 0.6737], ["O", "1a", 0.1052, 0.5824, 0.4159], ["O", "1a", 0.275, 0.2513, 0.2676], ["O", "1a", 0.2855, 0.81, 0.0546], ["O", "1a", 0.3974, 0.4544, 0.8392], ["O", "1a", 0.5244, 0.7588, 0.4076], ["O", "1a", 0.6384, 0.0971, 0.9184], ["O", "1a", 0.663, 0.4872, 0.1846], ["O", "1a", 0.7522, 0.3183, 0.5696], ["O", "1a", 0.7701, 0.6994, 0.7692], ["O", "1a", 0.8801, 0.9529, 0.3097]], "relaxed_in": "r²SCAN", "starting_structure": "a guess, made by putting other elements into another crystal's structure, and relaxing or resizing it with learned potentials"}, "values": {"host_band_gap_eV": 5.47, "stable_charges": null, "transition_levels": [{"charges": "+1/0", "above_valence_band_eV": null, "below_conduction_band_eV": null}, {"charges": "0/-1", "above_valence_band_eV": null, "below_conduction_band_eV": null}], "formation_energy_with_fermi_level_at_valence_band_top_eV": {"+1": -3.8, "0": null, "-1": 5.86}, "formation_energy_with_fermi_level_in_mid_gap_eV": -1.06, "growth_for_these_energies": {"favours_the_defect": "most", "chemical_potentials_from_elements_at_0_K_eV": {"Zr": -0.09, "La": -0.5}, "in_equilibrium_with": ["the phases into which the crystal would decompose, in its place", "solid La₂O₃ from the Materials Project", "solid La₂Zr₂O₇ from the Materials Project", "solid Zr₃O from the Materials Project"]}, "opposite_growth": {"chemical_potentials_from_elements_at_0_K_eV": {"Zr": -9.5, "La": -7.56}, "in_equilibrium_with": ["the phases into which the crystal would decompose, in its place", "O₂ gas at 1000 K and 1 bar", "solid La₂O₃ from the Materials Project", "solid La₂Zr₂O₇ from the Materials Project"], "adds_to_formation_energy_eV": 2.35}, "unpaired_electrons": {"+1": 0, "0": 1, "-1": 0}}, "ground_state": {"method": "r²SCAN", "program": "our DFT code", "energy_above_hull_meV_per_atom": 65, "magnetic_order": "none"}, "notes_on_the_results": {"notes": ["Charges from +1 to −1 were calculated, in a supercell of 57 atoms whose images lie 9.5 Å apart. There, at one mean-value k-point, away from Γ, VASP relaxed 13 defect structures with PBEsol, and then, with r²SCAN, the best at each charge that the defect held. A relaxation stops, often at its first step in the second functional, once it is predicted to gain under 4 meV more in the first or 8 meV in the second, and that gain is counted. One that runs out of steps may have up to 50 meV left. The size correction (after Kumagai and Oba) uses a static permittivity of 22 to 30 by axis. Of three sites it is on the one that is lowest at a charge of +1, by 0.16 and 0.42 eV in PBEsol. Its other charges were started only there, and on another site its levels may differ. Of the four sites that La has, only three were calculated.", "Aligned by the mean electrostatic potential, HSE06's valence-band top lies 0.70 eV below r²SCAN's, and its conduction-band bottom 0.38 eV above r²SCAN's, whose gap is 4.39 eV with the supercell's settings. Unless it is said below, a deep level stays put while those edges move, so its depth changes by that edge's shift.", "At a charge of +1, it has 6 O at 2.07 to 2.23 Å, where La had 7 O at 2.34 to 2.72 Å (of which 1 O is now 3.16 Å away). At a charge of −1, it has 5 O at 2.11 to 2.27 Å, where La had 7 O at 2.34 to 2.72 Å (of which 2 O are now 3.41 to 3.47 Å away), and lies 0.6 Å off the site. At a charge of 0 the defect has the localised electron. 44% of its orbital is on one Zr, with 23% in all on two La nearby. The Zr's 6 bonds to O, of 2.05 to 2.18 Å, change by between −0.02 and +0.14 Å. The Zr moves 0.21 Å relative to those neighbours.", "These energies put the crystal 65 meV per atom above its competing phases of other formulas, so it is taken as level with them, which narrows the chemical potentials' range or fixes them.", "The following capture's numbers are only for information, and aren't settled, since the energy of one of its two charges isn't. At a charge of 0 the defect can capture a hole from the valence-band top, which frees 4.78 eV. The atoms then move, by 6.0 amu^½ Å in mass-weighted distance, and give 1.31 eV to phonons, so the emission peaks at 3.47 eV. Of that relaxation, 0.30 eV is the correction for the cell's size, mostly for the ions' polarisation beyond it. The motion and its forces are only those within the cell. By the forces that set off that motion, the phonons' mean energy is 40 meV, and so the Huang–Rhys factor is 33. That makes the band 0.54 eV wide at half its height in the cold, and 0.67 eV at 300 K. The two states' parabolas cross 2.3 eV up, which is the classical barrier to capture without light. Any error in HSE06's gap passes into these energies.", "Where Zr has a partly filled d or f shell, its levels are less sure, since r²SCAN misplaces such a shell. Much of the conduction-band bottom lies on La, whose 4f levels r²SCAN misplaces, so the defect's levels are less sure than usual.", "At a charge of 0 the electron is loosely trapped. In our tests such ones came out up to 1.1 eV deeper than in HSE06, so that charge's energy and levels aren't settled.", "These numbers aren't settled, and are only for information. The charges that came out stable are +1, 0 and −1. With the Fermi level at the valence-band top, the formation energy came out at 0.98 eV at a charge of 0. A localised carrier's energy is from an orbital of the distorted cell without it, and moves with its band edge from r²SCAN to HSE06. Counted from the valence-band top, the runs put the level (+1/0) at 4.78 eV and the level (0/−1) at 4.88 eV.", "O₂ is taken as no richer than at 1000 K and 1 bar, and all else is at 0 K. With the Fermi level less than 3.80 eV above the valence-band top its energy is below zero, so it would form until it had pushed the Fermi level back. No growth is in equilibrium with so unstable a crystal. Its own atoms' chemical potentials are on average 0.06 eV higher than those that are used, and one element's may be many times that, which would shift the formation energies, but not the levels.", "The remaining notes are on the crystal's structure and ground state.", "Another structure of this formula, one built by analogy with a form of Y₄Zr₃O₁₂, in space group P-1, lies 24 meV per atom below the crystal."], "on_the_method": {"known_error": "This sort of defect wasn't checked systematically, but donors' levels deeper than 0.1 eV were 0.4 eV from measured ones on average, and anion vacancies' 0.6 eV; formation energies were 0.5 eV off for Schottky and Frenkel pairs, nearly all in halides, and a like calculation of neutral oxygen vacancies was 0.8 eV off."}}, "run_times": {"this_property": ["Our DFT code, r²SCAN single point (19 atoms, 36 k-points): 22 s on 4 vCPUs (AMD EPYC).", "Our DFT code, HSE06 single point with band energies (19 atoms, 3×3×3 k-mesh, bands at 6 k-points): 2.9 min on 16 vCPUs (AMD EPYC).", "Our DFT code, r²SCAN single point with band energies (19 atoms, 75 k-points, bands at 4 k-points): 12 s on 16 vCPUs (AMD EPYC).", "Our DFT code, r²SCAN DFPT Γ-point phonons, permittivity and Born charges with their ground state (19 atoms, 36 k-points, further k-points of its own for the field's response): 81 s on 16 vCPUs (AMD EPYC).", "pydefect, finite-size charge corrections, 20 runs: 2 to 5 s each on 4 vCPUs (AMD EPYC), summing to 59 s.", "Its runs, timed or not, include those on the perfect crystal, and any on an element, but not those behind its hull of competing phases."]}}